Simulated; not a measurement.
{"formula": "Ta5Si1.5Ge1.5", "space_group": "I4/mcm", "property": "random alloy", "of": {"alloy": "Ta5(Si1-xGex)3", "x": 0.5}, "method": {"name": "r²SCAN on a special quasirandom cell of 64 atoms, at 0 K and without the entropy of mixing", "program": "The DFT code, and icet 4.0 for the arrangement", "known_error": "We have no test on such alloys, and in our tests on eight alloys of two metals, the mixing energy missed the measured or fitted one by 17 meV per atom on average, and by 48 in Cu–Au."}, "notes": ["Neither end member was found to have moments, and the cell was calculated without spin.", "The distances are means over each shared site's 9 or 10 nearest atoms.", "Si is spread evenly over 2 kinds of site, though real atoms may prefer one.", "The formation energy is relative to bcc Ta, diamond Si and diamond Ge."], "values": {"mixing_energy_meV_per_atom": 2.4, "interaction_parameter_eV_per_shared_site": 0.025, "formation_energy_eV_per_atom": -0.541, "density_g_per_cm3": 13.58, "volume_Å3_per_atom": 16.14, "volume_above_vegards_law_percent": 0.0, "mean_nearest_neighbour_distances_Å": {"Ta–Si": 2.67, "Ta–Ge": 2.7, "Si–Si": 2.42, "Si–Ge": 2.47, "Ge–Ge": 2.52}}, "structure": {"cell": {"a": 6.578, "c": 11.937}, "sites": [["Ta", "4c", 0, 0, 0], ["Ta", "16l", 0.1632, 0.6632, 0.1517], [{"Si": 0.5, "Ge": 0.5}, "4a", 0, 0, 0.25], [{"Si": 0.5, "Ge": 0.5}, "8h", 0.3674, 0.8674, 0]], "relaxed_in": "r²SCAN", "starting_structure": "one between the relaxed Ta5Si3 and Ta5Ge3, both begun in the structure of Ta5Si3, which is a measured one from the Crystallography Open Database"}, "ground_state": {"method": "r²SCAN", "program": "dft", "energy_above_hull_meV_per_atom": 18}, "notes_on_the_results": {"notes": ["Among measured and predicted phases the hull is of Ta5GeSi2 (I4/mcm) and Ta5Ge3 (I4/mcm), and lies 16 meV per atom below the end members in this structure, from which the mixing energy is taken.", "The mixing energy takes the end members on the cell's own k-points, and would be 2.2 meV per atom with them on their usual meshes. In our tests on small cells of metals, the k-points left errors of up to 4 meV per atom in the mixing energy.", "The structure is the supercell's average, in Ta5Si3's symmetry, and the atoms lie up to 0.06 Å from its sites. A learned potential took the relaxation's first steps, and DFT finished it."]}, "run_times": {"this_property": ["r²SCAN single point, 4 runs (16 atoms): from 9 s (36 k-points, spin-polarised) to 16 s (147 k-points, spin-polarised, light settings) on 4 vCPUs (AMD EPYC), summing to 50 s.", "r²SCAN single point (16 atoms, 432 k-points): 8 s on 16 vCPUs (AMD EPYC).", "r²SCAN relaxation, 2 runs (16 atoms): 9 s (144 k-points, 5 steps) and 10 s (432 k-points, 3 steps) on 16 vCPUs (AMD EPYC).", "r²SCAN single point with band energies (16 atoms, 200 k-points, bands at 90 k-points): 10 s on 16 vCPUs (AMD EPYC).", "r²SCAN single point with density of states (16 atoms, 75 k-points, 600-point k-mesh for the density of states): 9 s on 16 vCPUs (AMD EPYC).", "r²SCAN+SOC single point with density of states (16 atoms, 75 k-points, 600-point k-mesh for the density of states): 17 s on 16 vCPUs (AMD EPYC).", "The learned potential PET-MAD, first guess at the structure, which DFT may not use (16 atoms): 12 s on 4 vCPUs (Intel Xeon).", "r²SCAN single point, 5 runs (16 atoms): from 12 s (147 k-points, light settings) to 31 s (147 k-points, spin-polarised, light settings) on 4 vCPUs (Intel Xeon), summing to 1.9 min.", "r²SCAN single point, 3 runs: from 35 s (16 atoms, 480 k-points) to 3.6 min (64 atoms, 120 k-points) on 16 vCPUs, summing to 5.0 min.", "r²SCAN relaxation, 2 runs (5 steps): 12 s (16 atoms, 144 k-points) and 4.3 min (64 atoms, 48 k-points) on 16 vCPUs (Intel Xeon).", "r²SCAN single point with band energies (16 atoms, 200 k-points, bands at 90 k-points): 17 s on 16 vCPUs (Intel Xeon).", "The learned potential PET-MAD, relaxations of the shaken end members, with the choice of their supercell, 2 runs: 43 s (64 atoms) and 52 s (128 atoms) on 4 vCPUs (AMD EPYC).", "HSE06 single point with band energies, 2 runs (16 atoms, 75 k-points, bands at 8 k-points): 29 to 55 s each on 16 vCPUs (Intel Xeon).", "icet and the learned potential PET-MAD, search for a special quasirandom structure, and its relaxation to start DFT from (64 atoms): 22 s on 4 vCPUs (AMD EPYC).", "Together these used 3.6 vCPU-hours.", "Of these, the runs added for a random alloy's supercell (methods run: r²SCAN, a learned potential, HSE06) used 3.5 vCPU-hours.", "A calculation may also rest on runs that weren't added for it.", "Its runs, timed or not, include those on its pure end members."]}}